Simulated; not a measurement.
{"formula": "TiFe6Al6", "space_group": "Immm", "property": "magnetic moments under pressure", "method": {"name": "r²SCAN, from cells of slightly less and more volume with the shape and atoms relaxed, at 0 K", "program": "dft", "known_error": "In our tests of r²SCAN on three strongly magnetic metals, the net moment's fall with pressure was within 12% of the measured one in two of them, but three times too small in YFe₂, and in 29 crystals whose d ln m/d ln V was 1 or more, another meta-GGA found no magnetic order in half, and typically differed by a factor of two in the rest."}, "notes": ["The remaining notes are on the crystal's structure and ground state.", "r²SCAN can give a metal moments that are too large, or that the real one lacks, and can choose the wrong order."], "values": {"log_moment_slope_with_log_volume": 1.35, "hydrostatic_bulk_modulus_GPa": 135}, "structure": {"cell": {"a": 4.896, "b": 8.423, "c": 8.46}, "sites": [["Ti", "2a", 0, 0, 0], ["Fe", "4h", 0, 0.2584, 0.5], ["Fe", "8k", 0.25, 0.25, 0.25], ["Al", "4g", 0, 0.3275, 0], ["Al", "4i", 0, 0, 0.3402], ["Al", "4j", 0.5, 0, 0.1779]], "relaxed_in": "r²SCAN", "starting_structure": "a calculated one, made by putting other elements into a structure from the Materials Project or the Crystallography Open Database and relaxing it with the learned potential PET-OMat"}, "ground_state": {"method": "r²SCAN", "program": "dft", "energy_above_hull_meV_per_atom": 0, "magnetic_order": "ferromagnetic"}, "notes_on_the_results": {"notes": ["With 2% less and more volume (steps of 0.02 in ln V), and the shape and atoms relaxed, in the same magnetic order, the pressure changes by +2.92 and −2.47 GPa, which is a bulk modulus of 135 GPa. Each 1% of volume changes a by 0.32%, b by 0.35% and c by 0.32%.", "The integral of the spin density's size, which is 1.15 μB per atom, changes by −2.21% when squeezed and by +3.19% when stretched, so d ln m/d ln V is 1.35. The net moment changes by −0.145 and +0.255 μB per formula unit."]}, "run_times": {"this_property": ["r²SCAN relaxation in a fixed cell, 6 runs (13 atoms, 500 k-points, spin-polarised): from 13 s (1 step) to 56 s (3 steps) on 16 vCPUs, summing to 4.1 min."]}}